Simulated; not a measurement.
{"formula": "KBaScCl6", "space_group": "P-31c", "property": "relaxed structure and formation energy", "method": {"name": "r²SCAN+rVV10", "program": "dft"}, "notes": ["A learned potential took the relaxation's first steps, and DFT finished it. No distortion of lower symmetry was looked for, except any that an order of spins or orbitals brings, so the crystal may be unstable against one.", "The hull is built from a list of measured and predicted phases of these elements, in the same method. Most of those were relaxed by a learned potential and then loosely by DFT, which in a few left the potential's cell as it was.", "In our tests the cohesive energies of 22 transition metals missed by 0.4 eV per atom on average, and a compound carries its elements' errors in proportion.", "The formation energy is relative to bcc K, bcc Ba, hcp Sc (ferromagnetic in r²SCAN+rVV10, unlike the real metal; the moments lower that metal by about 40 meV per Sc atom) and Cl₂ molecules.", "Our list of phases has no other structure of this formula, so none was compared.", "The gap of a halide in r²SCAN+rVV10 is typically 25 to 35% too narrow, by our tests."], "values": {"formation_energy_eV_per_atom": -2.6, "energy_above_hull_meV_per_atom": 57, "cohesive_energy_eV_per_atom": 4.29, "band_gap_eV": 4.45, "gap_is_direct": true, "least_direct_gap_eV": 4.45, "density_g_per_cm3": 2.59, "volume_Å3_per_atom": 30.95, "magnetic_order": "none", "dimensions_of_bonding": 3, "is_polar": false, "nearest_neighbours_Å": {"Sc–Cl": 2.49, "Ba–Cl": 3.07, "K–Cl": 3.1}, "neighbours": {"K": "6 Cl at 3.10 Å [KCl₆ octahedron, angles 81 to 99°]", "Ba": "6 Cl at 3.07 Å", "Sc": "6 Cl at 2.49 Å [ScCl₆ octahedron]", "Cl": "1 Sc at 2.49 Å, 1 Ba at 3.07 Å and 1 K at 3.10 Å"}, "lowest_mixture_of_other_formulas": [{"formula": "K3ScCl6", "space_group": "P2_1/c", "share_of_atoms": 0.37, "formation_energy_eV_per_atom": -2.438, "structure_is_from": "the Materials Project"}, {"formula": "BaCl2", "space_group": "Pnma", "share_of_atoms": 0.333, "formation_energy_eV_per_atom": -3.03, "structure_is_from": "the Materials Project"}, {"formula": "ScCl3", "space_group": "R-3", "share_of_atoms": 0.296, "formation_energy_eV_per_atom": -2.51, "structure_is_from": "the Materials Project"}], "energy_above_that_mixture_meV_per_atom": 57}, "structure": {"cell": {"a": 7.423, "c": 11.676}, "sites": [["K", "2b", 0, 0, 0], ["Ba", "2c", "1/3", "2/3", 0.25], ["Sc", "2d", "2/3", "1/3", 0.25], ["Cl", "12i", 0.0577, 0.3911, 0.6278]], "relaxed_in": "r²SCAN+rVV10", "before_relaxation": {"source": "a calculated one from the Alexandria database", "space_group": "P-31c", "cell": {"a": 7.48, "c": 12.576}, "sites": [["K", "2b", 0, 0, 0], ["Ba", "2c", "1/3", "2/3", 0.25], ["Sc", "2d", "2/3", "1/3", 0.25], ["Cl", "12i", 0.0576, 0.3924, 0.6347]]}}, "notes_on_the_results": {"notes": ["Through its 6 Cl, Ba shares edges with 3 Sc. Through its 6 Cl, Sc shares edges with 3 Ba. That count leaves out K.", "No moments survive from a start with parallel spins.", "The band gap is direct, at Γ. The conduction bands are as low at M, to within 0.01 eV."], "on_the_method": {"known_error": "On compounds with a large volume per atom in our tests, it missed measured formation enthalpies by 0.06 eV per atom and volumes by 1.7% on average. Its competing phases and elements may have used any of our builds. Put on one zero, their energies agreed within 0.13 meV per atom in nine of ten, but about one magnetic run in fifty ended in another state."}}, "run_times": {"relaxation_and_ground_state": ["The learned potential PET-MAD, first guess at the structure, which DFT may not use (18 atoms): 10 s on 4 vCPUs (AMD EPYC).", "r²SCAN+rVV10 single point (18 atoms, 18 k-points, spin-polarised): 26 s on 4 vCPUs (Intel Xeon).", "r²SCAN+rVV10 single point (18 atoms, 81 k-points): 7 s on 16 vCPUs (Intel Xeon).", "r²SCAN+rVV10 relaxation (18 atoms, 18 k-points, 6 steps): 9 s on 16 vCPUs (Intel Xeon).", "r²SCAN+rVV10 single point with band energies (18 atoms, 18 k-points, bands at 25 k-points): 11 s on 16 vCPUs (Intel Xeon).", "r²SCAN+rVV10 single point with band energies (18 atoms, 18 k-points, bands at 9 k-points): 22 s on 4 vCPUs (Intel Xeon).", "Together these used 11 vCPU-minutes."]}}